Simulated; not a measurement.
{"formula": "Mg2CoCr3S8", "space_group": "R-3m", "property": "surface energy and band edges", "of": {"face": "(1 0 -1 1)", "terminations": ["Cr, with Mg at 0.73 Å beneath it as cut", "Mg, with 3 S at 0.83 Å beneath it as cut"]}, "method": {"name": "r²SCAN on a slab", "program": "dft"}, "notes": ["Those differ slightly, which adds to the error of any difference between the runs, and can by itself fail a check.", "The cut breaks 6.8 Cr–S (2.40 to 2.42 Å) and 4.6 Mg–S (2.43 Å) bonds per nm², for the two new faces together.", "The slab's two sides differ, so its energy and stress are their means, and any pair of numbers is in the order of the terminations.", "The slab is bare and stoichiometric. A learned potential (PET-OMat) chose its cut.", "The remaining notes are on the crystal's structure and ground state.", "r²SCAN can choose the wrong magnetic order, or give one to a crystal that really has none."], "caution": "Some of these results are doubtful; see the notes after them.", "values": {"mean_surface_energy_J_per_m2": null, "ionisation_energy_eV": null, "electron_affinity_eV": null}, "structure": {"cell": {"a": 7.137, "c": 17.413}, "sites": [["Mg", "6c", 0, 0, 0.3748], ["Co", "3a", 0, 0, 0], ["Cr", "9d", 0.5, 0, 0.5], ["S", "6c", 0, 0, 0.2374], ["S", "18h", 0.146, 0.854, 0.0841]], "relaxed_in": "r²SCAN", "starting_structure": "a calculated one from the Materials Project", "slab": {"atoms": 84, "thickness_A": 17.5, "surface_cell": {"a": 7.14, "b": 12.32, "gamma": 90.0}}}, "ground_state": {"method": "r²SCAN", "program": "dft", "energy_above_hull_meV_per_atom": 37, "magnetic_order": "antiferromagnetic"}, "notes_on_the_results": {"notes": ["As cut, the slab has an electric field inside, from a polar cut or from charge that passes between its sides, and it wasn't relaxed. Another termination of this face needn't have one. Such a field tilts a slab's levels, and makes its energy depend on its thickness. So its figures are unreliable, and none is given as a value.", "The remaining notes are on the crystal's structure and ground state.", "Without a U, the gap in r²SCAN of a compound with moments on an open d shell can be several times too narrow."], "on_the_method": {"known_error": "None applies, since it gives no value."}}, "run_times": {"this_property": ["The learned potential PET-OMat, first guess at the structure, which DFT may not use (28 atoms): 13 s on 4 vCPUs (AMD EPYC).", "The learned potential PET-OMat, screening and relaxations of candidate slabs, 4 runs: from 80 s (at most 96 atoms, 1 face) to 10 min (at most 200 atoms, 6 faces) on 16 vCPUs (AMD EPYC), summing to 18 min.", "r²SCAN single point, 23 runs (spin-polarised): from 51 s (28 atoms, 56 k-points) to 32 min (112 atoms, 32 k-points, cell with vacuum) on 16 vCPUs (Intel Xeon), summing to 2.8 h.", "r²SCAN single point, 3 runs (28 atoms, spin-polarised): from 41 s (3×3×3 k-mesh) to 93 s (30 k-points) on 4 vCPUs (Intel Xeon), summing to 3.8 min.", "r²SCAN single point (28 atoms, 416 k-points, spin-polarised): 9 s on one H100 GPU.", "r²SCAN single point (56 atoms, 64 k-points, spin-polarised, cell with vacuum): 14 min on 16 vCPUs (Intel Xeon).", "r²SCAN relaxation in a fixed cell, 10 runs (spin-polarised, cell with vacuum): from 3.1 min (56 atoms, 6 k-points, 7 steps) to 16 min (84 atoms, 18 k-points, 5 steps) on 16 vCPUs (Intel Xeon), summing to 77 min.", "r²SCAN single point with band energies, 2 runs (112 atoms, bands at 14 k-points, spin-polarised, cell with vacuum): 12 min (8 k-points) and 20 min (12 k-points) on 16 vCPUs (Intel Xeon).", "r²SCAN single point with band energies (28 atoms, 16 k-points, bands at 1 k-point, spin-polarised): 33 s on 4 vCPUs (Intel Xeon).", "HSE06 single point with band energies (28 atoms, 16 k-points, bands at 2 k-points, spin-polarised): 1.9 min on 16 vCPUs (Intel Xeon).", "HSE06 single point, 3 runs (56 atoms, 6 k-points, spin-polarised, cell with vacuum): 16 to 25 min each on 16 vCPUs (Intel Xeon), summing to 57 min.", "HSE06 single point (84 atoms, 6 k-points, spin-polarised, cell with vacuum): 15 min on 32 vCPUs (Intel Xeon).", "Together these used 106 vCPU-hours and 9 s of an H100.", "These runs were for 7 cuts of its faces together."]}}